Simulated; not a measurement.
{"material": "amorphous Sb₃₀Ge₆Se₅₇Te₇", "family": "selector and phase-change alloys", "design": {"base": "Se", "second": "Te", "second_percent": 7, "third": "Sb", "third_percent": 30, "fourth": "Ge", "fourth_percent": 6}, "nominal_atomic_percent": {"Ge": 6.0, "Sb": 30.0, "Se": 57.0, "Te": 7.0}, "method": "A learned potential (a NEP) cooled 6 melts of about 100 atoms (starting temperature 1200 K) at 0.7 K/ps, under 0.3 GPa, and another, PET-MAD, annealed them. r²SCAN+rVV10 then relaxed each glass's atoms and volume at 0 K. The melts were cooled under a load, which was chosen to bring six trial glasses near their measured densities. So fast a quench leaves more disorder than a real glass has, and the composition may really crystallise or unmix. The cells were relaxed in r²SCAN+rVV10 at one k-point, without spin, first by VASP and then more tightly by our DFT code, which moved a cell's atoms by up to 1.38 Å. The density, the neighbours, the spectrum and HSE06's levels are our DFT code's, of the cells as it left them. The moduli, the formation energy and any dielectric constant are VASP's, of the cells as VASP had left them. A cell counts as relaxed if no force is over 0.15 eV/Å. A learned potential proposes how the ions follow a strain or a field, and directions in which it slides are pinned. That can leave one cell's modulus a fifth too high. The moduli are Voigt's averages, an upper bound. Neighbours are counted within 0.4 Å of the sum of their covalent radii but not across four-membered rings, and their means are over the atoms. The mean bond length averages each kind of bond's median. The formation energy is from the elements' crystals and molecules, whose runs had their own cutoff and k-meshes, with no correction. The electrons' responses are plain r²SCAN's. The spectrum is our DFT code's, of independent electrons on a 2×2×2 mesh, with the empty bands raised by HSE06's shift. Tauc's line is fitted where α is 100,000 to 400,000 per cm. The index is at 1550 nm, from that spectrum alone. The index leaves out the defects' absorption, below the Tauc gap or under 0.25 eV in r²SCAN. From that cut up to the foot of the range of Tauc's fit, or to 0.2 eV above the cut if that is higher, ε₂ is capped by a curve of Tauc's form, (1 − cut/E)², which is scaled to meet the spectrum there, so that ε₂ falls to zero with no step. That shape is a choice. The index's standard error holds the cut and the cap still. A nearly gapless cell's index can be a fifth from the others'. In plain r²SCAN the mean gap of the cells is 0.94 eV at Γ, but 0.85 eV on the spectrum's mesh, so a gap at Γ can overstate a cell's band gap.", "check_against_measurements": {"summary": "Against measurements on chalcogenide films and glasses, this method's mean error, and its root-mean-square error in a change, were: density 3% low and 4% (32 cases, and 1 with no value); Young's modulus 14% low and 20% (32 cases); index 7% high and 11% (18 cases); dielectric constant κ 4% high and 24% (8 cases, and 2 with no value); Tauc gap 22% low and 29% (27 cases). Over amorphous materials of all sorts, they were 1% high and 2% for 50 bond lengths, and 1% high and 13% for 53 coordination numbers. Between like materials the Tauc gap did no better than predicting no change. There were too few cases to judge dielectric constant κ. No formation energy or thermal conductivity was compared. The check didn't have the cap on the spectrum, or our DFT code's relaxation, spectra and levels, so the errors with those are untested.", "properties": {"density": {"bar": "met", "least_change_taken_as_resolved": "10%"}, "Young's modulus": {"bar": "missed, with an error in a change of 20%, against a bar of 13% and 44% for predicting no change", "least_change_taken_as_resolved": "22%"}, "refractive index": {"bar": "missed, with an error in a change of 11%, against a bar of 3.5% and 22% for predicting no change", "least_change_taken_as_resolved": "13%"}, "mean bond length": {"bar": "missed, with an error in a change of 2.7% among films, against a bar of 2% and 22% for predicting no change", "least_change_taken_as_resolved": "4%"}, "mean coordination number": {"bar": "missed, with an error in a change of 13% (15% among films), against a bar of 10% and 69% for predicting no change", "least_change_taken_as_resolved": "17%"}}, "failed": {"Tauc gap, between like materials": "an error in a change of 29%, against a bar of 9% and 24% for predicting no change"}}, "density_g_per_cm3": {"mean": 5.017, "standard_error": 0.026, "cells": 6}, "youngs_modulus_gpa": null, "refractive_index": {"mean": 3.063, "standard_error": 0.021, "cells": 6}, "static_dielectric_constant": {"mean": 20.099, "standard_error": 1.484, "cells": 3}, "tauc_gap_ev": {"mean": 1.443, "standard_error": 0.029, "cells": 6}, "mean_coordination": {"mean": 2.5, "standard_error": 0.018, "cells": 6}, "mean_bond_length_angstrom": {"mean": 2.595, "standard_error": 0.004, "cells": 6}, "formation_energy_ev_per_atom": {"mean": -0.168, "standard_error": 0.004, "cells": 6}, "reuss_lower_bound_on_youngs_modulus_gpa": null, "neighbours": {"Ge": {"Se": {"number": 3.806, "median_distance_angstrom": 2.374}, "Te": {"number": 0.194, "median_distance_angstrom": 2.63}}, "Sb": {"Se": {"number": 2.922, "median_distance_angstrom": 2.634}, "Te": {"number": 0.211, "median_distance_angstrom": 2.865}}, "Se": {"Ge": {"number": 0.401, "median_distance_angstrom": 2.374}, "Sb": {"number": 1.538, "median_distance_angstrom": 2.634}, "Se": {"number": 0.041, "median_distance_angstrom": 2.369}, "Te": {"number": 0.073, "median_distance_angstrom": 2.564}}, "Te": {"Ge": {"number": 0.167, "median_distance_angstrom": 2.63}, "Sb": {"number": 0.905, "median_distance_angstrom": 2.865}, "Se": {"number": 0.595, "median_distance_angstrom": 2.564}, "Te": {"number": 0.476, "median_distance_angstrom": 2.78}}}, "spectrum": {"note": "Near and below the gap it includes the defect states that so fast a quench leaves. There one cell's transition can dominate, and so coarse a mesh can exaggerate it.", "photon_energy_ev": [0.4, 0.9, 1.4, 1.9, 2.4, 2.9, 3.4, 3.9, 4.4], "epsilon_2": [0.0, 0.371, 0.596, 2.66, 6.467, 10.138, 12.143, 12.233, 11.433]}, "each_cells_hse06_gap_between_levels_at_gamma_ev": [1.193, 1.271, 0.669, 1.595, 1.512, 1.592], "hse06_shift_of_the_spectrum_ev": 0.407, "each_cells_refractive_index": [3.063, 3.094, 3.135, 2.985, 3.065, 3.033], "notes_on_the_results": {"why_null": "Values of youngs_modulus_gpa and reuss_lower_bound_on_youngs_modulus_gpa that aren't known to be sound are left out.", "remarks": ["Cell 3 gave no response to a field. As VASP had left it, its gap in r²SCAN is under 0.25 eV, which is too narrow for a finite field.", "HSE06's highest filled and lowest empty levels at Γ may be a defect's.", "HSE06's shift is how much further apart it puts the six levels on each side of the gap, on average, than r²SCAN does.", "Tauc's line is fitted to the cells' mean r²SCAN spectrum of independent electrons, raised by HSE06's shift, where α is 100,000 to 400,000 cm⁻¹.", "The cells that have a spectrum have a mean density of 5.017 g/cm³.", "The index depends on the place and the shape of its cut. With a linear ramp from 0.2 eV below the cut to 0.2 eV above it, in place of the cap, it would be 3.086."]}, "run_times": ["melt and quench on a learned NEP in LAMMPS, and an anneal on PET-MAD-S 1.6, 6 runs (100 atoms): 987 to 1,271 s each on 4 vCPUs (AMD EPYC).", "r²SCAN+rVV10 relaxation in our DFT code, 6 runs (100 atoms): 98 to 522 s each on 8 vCPUs (AMD EPYC, Intel Xeon).", "r²SCAN optical spectrum and HSE06 levels in our DFT code, 6 runs (100 atoms): 126 to 165 s each on 16 vCPUs (AMD EPYC)."]}